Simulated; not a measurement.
{"formula": "La3Ni2O6", "space_group": "I4/mmm", "property": "a calculation that gave no result", "of": {"calculation": "magnetocrystalline anisotropy", "settings": {"functional": "r2SCAN", "self-consistent": false}}, "method": {"name": "magnetocrystalline anisotropy, for the crystal as relaxed in r²SCAN+U (U = 2.4 eV on Ni)", "program": "dft"}, "notes": ["The remaining notes are on the crystal's structure and ground state.", "r²SCAN+U can choose the wrong magnetic order, or give one to a crystal that really has none."], "caution": "The crystal's structure or ground state is in some doubt; see the notes after the results.", "structure": {"cell": {"a": 3.961, "c": 19.418}, "sites": [["La", "2a", 0, 0, 0], ["La", "4e", 0, 0, 0.1838], ["Ni", "4e", 0, 0, 0.4169], ["O", "4d", 0, 0.5, 0.25], ["O", "8g", 0, 0.5, 0.0833]], "relaxed_in": "r²SCAN+U (U = 2.4 eV on Ni)", "starting_structure": "a measured one from the Crystallography Open Database"}, "ground_state": {"method": "r²SCAN+U", "program": "dft", "energy_above_hull_meV_per_atom": 121, "magnetic_order": "ferromagnetic", "kind_of_order_is_decided_in_this_method": false}, "notes_on_the_results": {"notes": ["The anisotropy is not settled, since the spins' response to spin–orbit coupling could not be solved.", "The remaining notes are on the crystal's structure and ground state.", "Started from a learned potential's guess instead, DFT relaxes the crystal into another form, with space group I4/mmm and 14.07 Å³ per atom, which is 29 meV per atom lower, and which the energy above the hull doesn't count.", "The lowest calculated mixture of competing phases rests on the fitted energy of Ni, with which that metal's compounds are usually off by 0.1 eV for each of its atoms, and seldom by over 0.3. Alloys and other metal-rich compounds of Ni are left out in r²SCAN+U, and one of them might lower the mixture.", "The magnetic order is undecided, since the lowest states are too close to rank with confidence.", "The Ni ions lie on a symmetry axis and, by a rough count from the net moment, may have their d level partly filled, and no run started from a Jahn–Teller distortion that alternates from ion to ion. So r²SCAN+U could have missed a gap that needs such a distortion, or an order of the orbitals or charges.", "The crystal comes out as a metal with its U, which suits insulators: a U favours moments, and an order of charges or orbitals that would open a gap can be missed."]}, "run_times": {"this_calculation": ["r²SCAN single point with force-theorem magnetic anisotropy, stopped by an error (11 atoms, 288 k-points, spin-polarised): 34 s on 16 vCPUs (AMD EPYC)."]}}